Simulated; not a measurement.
{"formula": "La2Pd4Sb3As", "space_group": "P-4m2", "property": "plasma frequency and Fermi velocity", "method": {"name": "r²SCAN", "program": "The DFT code and BoltzTraP2 26.3.1", "known_error": "In our tests on 28 metals, its plasma frequencies missed the measured ones by 13% in the median and were mostly too high, most of all in the magnets Fe and FeSn, at 1.7 and 2.6 times the measured."}, "notes": ["BoltzTraP2 interpolated the bands from 600 irreducible k-points. The sums over the Fermi surface are at 300 K, without spin–orbit coupling. The plasma frequency is Drude's, unscreened. All electrons are taken to have one mean free path λ, which isn't calculated. Correlations that make electrons heavier are left out."], "values": {"plasma_frequency_eV": 3.74, "rms_fermi_velocity_1e5_m_per_s": 6.19, "resistivity_times_mean_free_path_1e-16_ohm_m2": 22.8, "lowest_plasma_frequency_eV": 2.57, "highest_plasma_frequency_eV": 4.21, "resistivity_times_mean_free_path_along_best_axis_1e-16_ohm_m2": 18.0, "resistivity_times_mean_free_path_along_worst_axis_1e-16_ohm_m2": 48.8}, "structure": {"cell": {"a": 4.645, "c": 10.288}, "sites": [["La", "2g", 0, 0.5, 0.2527], ["Pd", "1a", 0, 0, 0], ["Pd", "1b", 0.5, 0.5, 0], ["Pd", "2g", 0, 0.5, 0.6147], ["Sb", "1c", 0.5, 0.5, 0.5], ["Sb", "2g", 0, 0.5, 0.8687], ["As", "1d", 0, 0, 0.5]], "relaxed_in": "r²SCAN", "starting_structure": "a calculated one from the Alexandria database"}, "ground_state": {"method": "r²SCAN", "program": "dft", "energy_above_hull_meV_per_atom": 15, "magnetic_order": "none"}, "notes_on_the_results": {"notes": ["The plasma frequency is 4.21 eV in the ab plane and 2.57 along c, with a root mean square of 3.74. On their own k-mesh, these sums have 0.31 states per eV and atom at the Fermi level.", "The resistivity times λ is 18.0 × 10⁻¹⁶ Ω m² in the ab plane and 48.8 along c, with a harmonic mean of 22.8."]}, "run_times": {"this_property": ["r²SCAN single point with band energies (10 atoms, 196 k-points, bands at 42 k-points): 26 s on 4 vCPUs (AMD EPYC).", "r²SCAN single point with band energies, 6 runs (10 atoms, 196 k-points): from 15 s (bands at 234 k-points) to 49 s (bands at 320 k-points) on 16 vCPUs, summing to 3.3 min.", "BoltzTraP2, band interpolation and Boltzmann transport, 4 runs (10 atoms): from 3 s (7 bands, 42 irreducible k-points) to 7 s (7 bands, 234 irreducible k-points) on 4 vCPUs (Intel Xeon), summing to 19 s.", "Together these used 56 vCPU-minutes."]}}